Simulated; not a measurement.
{"formula": "ZrSnSe4", "space_group": "Imm2", "property": "relaxed structure and formation energy", "method": {"name": "r²SCAN+rVV10", "program": "dft", "known_error": "On layered crystals in our tests, it missed measured formation enthalpies by 0.08 eV per atom and volumes by 1.9% on average. Its competing phases and elements may have used any of our builds. Put on one zero, their energies agreed within 0.13 meV per atom in nine of ten, but about one magnetic run in fifty ended in another state."}, "notes": ["A learned potential took the relaxation's first steps, and DFT finished it. No distortion of lower symmetry was looked for, except any that an order of spins or orbitals brings, so the crystal may be unstable against one.", "The values with spin–orbit coupling rest on a further run, with no atom moved. All the others leave it out.", "The hull is built from a list of measured and predicted phases of these elements, in the same method. Most of those were relaxed by a learned potential and then loosely by DFT, which in a few left the potential's cell as it was.", "In our tests the cohesive energies of 22 transition metals missed by 0.4 eV per atom on average, and a compound carries its elements' errors in proportion.", "A label such as Se1 counts that element's sites, in the structure's order.", "The formation energy is relative to ω-Zr (lower in r²SCAN+rVV10 than its usual form), grey Sn and trigonal Se.", "Our list of phases has no other structure of this formula, so none was compared."], "caution": "Some of these results are doubtful; see the notes after them.", "structure": {"cell": {"a": 3.801, "b": 5.611, "c": 14.906}, "sites": [["Zr", "2a", 0, 0, 0], ["Sn", "2a", 0, 0, 0.317], ["Se", "2b", 0, 0.5, 0.3698], ["Se", "2b", 0, 0.5, 0.946], ["Se", "4d", 0, 0.2901, 0.6108]], "relaxed_in": "r²SCAN+rVV10", "before_relaxation": {"source": "a calculated one, made by putting other elements into a structure from the Materials Project or the Crystallography Open Database and relaxing it with the learned potential PET-OMat", "space_group": "Imm2", "cell": {"a": 3.845, "b": 5.686, "c": 15.509}, "sites": [["Zr", "2a", 0, 0, 0], ["Sn", "2a", 0, 0, 0.323], ["Se", "2b", 0, 0.5, 0.374], ["Se", "2b", 0, 0.5, 0.9476], ["Se", "4d", 0, 0.2904, 0.6056]]}}, "values": {"formation_energy_eV_per_atom": -0.949, "energy_above_hull_meV_per_atom": 58, "cohesive_energy_eV_per_atom": 4.32, "band_gap_eV": 0.49, "gap_is_direct": false, "least_direct_gap_eV": 0.95, "density_g_per_cm3": 5.49, "volume_Å3_per_atom": 26.49, "magnetic_order": "none", "formation_energy_with_spin_orbit_eV_per_atom": -0.945, "band_gap_with_spin_orbit_eV": 0.42, "least_direct_gap_with_spin_orbit_eV": 0.88, "dimensions_of_bonding": 2, "is_polar": true, "nearest_neighbours_Å": {"Se–Se": 2.36, "Sn–Se": 2.7, "Zr–Se": 2.72}, "neighbours": {"Zr": "8 Se (2 at 2.72, 4 at 2.78 and 2 at 2.92 Å)", "Sn": "4 Se (2 at 2.70 and 2 at 2.91 Å) [SnSe₄, all to one side, with angles of 79, 89 and 149°]", "Se1": "2 Zr at 2.72 Å and 2 Sn at 2.91 Å", "Se2": "2 Sn at 2.70 Å and 2 Zr at 2.92 Å", "Se3": "1 Se at 2.36 Å and 2 Zr at 2.78 Å"}, "shortest_distances_of_other_pairs_Å": {"Zr–Zr": 3.8, "Sn–Sn": 3.8}, "lowest_mixture_of_other_formulas": [{"formula": "SnSe2", "space_group": "P-3m1", "share_of_atoms": 0.5, "formation_energy_eV_per_atom": -0.443, "structure_is_from": "the Materials Project"}, {"formula": "ZrSe2", "space_group": "P-3m1", "share_of_atoms": 0.5, "formation_energy_eV_per_atom": -1.57, "structure_is_from": "the Materials Project"}], "energy_above_that_mixture_meV_per_atom": 58}, "notes_on_the_results": {"notes": ["With a gap as narrow as this crystal's, r²SCAN+rVV10 can put the wrong valley lowest, as it does in Ge.", "Through its 8 Se, Zr shares faces with 2 Zr, edges with 4 Sn, and corners with 2 Zr. Through its 4 Se, Sn shares edges with 4 Zr, and corners with 4 Sn (Sn–Se–Sn 89 to 149°).", "The strongest bonds, judged by their lengths, form layers, and the shortest contact between those is Sn–Se at 3.80 Å.", "No moments survive from a start with parallel spins.", "The band gap is indirect, from a point near k = (0, 0.1, 1) to a point near k = (0.28, 0.5, 0.5). The least direct gap lies at a point near k = (0, 0.08, 1). Here k is in the reciprocal axes of the conventional cell.", "In r²SCAN+rVV10, a gap as narrow as this crystal's is often half the real one, or less."]}, "run_times": {"relaxation_and_ground_state": ["r²SCAN+rVV10 single point, 3 runs (6 atoms): from 10 s (48 k-points, spin-polarised) to 22 s (80 k-points) on 4 vCPUs, summing to 49 s.", "r²SCAN+rVV10 relaxation (6 atoms, 135 k-points, 8 steps): 20 s on 4 vCPUs (Intel Xeon 6975P-C).", "r²SCAN+rVV10 relaxation (6 atoms, 240 k-points, 5 steps): 12 s on 16 vCPUs (AMD EPYC).", "r²SCAN+rVV10 single point with band energies, 2 runs (6 atoms, 200 k-points): 5 s (bands at 59 k-points) and 8 s (bands at 143 k-points) on 16 vCPUs (AMD EPYC).", "r²SCAN+rVV10+SOC single point with band energies (6 atoms, 80 k-points, bands at 13 k-points): 17 s on 16 vCPUs (Intel Xeon).", "Together these used 16 vCPU-minutes."]}}